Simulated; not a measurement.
{"material": "amorphous SiO₂/largely crystalline HfO₂ with an oxide layer of 75% Ge and 25% Ca", "family": "dipole layers between amorphous silica and largely crystalline hafnia", "design": {"dopant": "Ge", "codopant": "Ca", "share": 25}, "added_cations_1e14_per_cm2": {"Ca": 1.81, "Ge": 5.44}, "method": "Learned potentials made this structure. NEP89 quenched the two films, and PET-MAD relaxed them, and then, with every mass set to 25 u, melted the middle of the stack at 5000 K, held it at 3200 K for 4.5 ps, cooled it to 1400 K in 9 ps and then to 100 K, and relaxed it. r²SCAN at 500 eV (PAW, Γ point, dipole correction) then relaxed it for up to 12 steps, towards 0.12 eV/Å. Atoms tagged 0 stayed where the potentials put them, and those tagged 2 moved as one body. The undoped stacks' and crystalline oxides' values were calculated beforehand in the DFT code, with the same PAW files. A threshold shift is the vacuum step of a blank, which is the same stack with a layer of HfO₂, less this stack's.", "check_against_measurements": "This method missed its check: for six elements, differences between mean shifts were 0.32 V off, where 0.25 was allowed and predicting no change gives 0.44. That supports a large change's direction, and not its size. The other quantities are unchecked. No measured shift was compared for Ca. No measured shift was compared for Ge.", "limits": "There is no silicon channel, gate metal or fixed charge, and the layer was put at the interface by hand. The potentials have no explicit long-range electrostatics. PET-MAD's energies favour large dipoles more than r²SCAN's do, so it probably exaggerates differences between layers. The slab's free faces can set its gap. The melt's height is fixed by an assumed volume for each oxide, which the added thickness mostly repeats.", "note": "This is one small glass. Its step scatters from glass to glass by 0.6 to 1.2 V, depending on the layer, so only the mean of many is a prediction. A state's shares are as the DFT code divides it among the atoms, and another division would give other shares.", "zero_of_the_shifts": "The blank only adds HfO₂ to HfO₂, which should shift nothing, yet its vacuum step lies 0.26 ± 0.05 V from that of the stack with no layer, for an unknown cause. So the zero of these shifts is unsure by about that much, and those from the blank were mostly more negative than the measured ones. This layer's mean shift is negative from the blank and positive from the stack with no layer, so the calculation doesn't show which way it moves a threshold.", "threshold_shift_of_all_cells_V": {"mean": -0.26, "standard_error": 0.087, "cells": 128, "mean_from_the_stack_with_no_layer": 0.005}, "r2SCAN": {"vacuum_step_hafnia_less_silica_eV": -0.251, "slab_gap_eV": 3.235, "highest_filled_state_shares": {"O": 0.96, "Si": 0.0, "Hf": 0.04, "Ge": 0.0, "Ca": 0.0}, "lowest_empty_state_shares": {"O": 0.59, "Si": 0.02, "Hf": 0.08, "Ge": 0.28, "Ca": 0.01}, "threshold_shift_V": -1.101, "largest_force_left_eV_per_angstrom": 0.067, "dopants": {"Ca": {"effective_coordination_number": 5.11, "oxygen_bond_angstrom": 2.412, "share_of_its_oxygens_on_Si": 0.55, "share_of_its_oxygens_on_Hf": 0.45}, "Ge": {"effective_coordination_number": 4.08, "oxygen_bond_angstrom": 1.777, "share_of_its_oxygens_on_Si": 0.2, "share_of_its_oxygens_on_Hf": 0.7}}, "Si_O_Si_bridges": 45, "oxygens_on_one_Si": 6, "O_O_bonds": 0}, "structure_from_the_learned_potentials": {"cell_angstrom": [10.5, 10.5, 29.0], "elements": "O O O O Si O O Si O Si O Si O O O O O Si Si O O Si Si Si O Si O O O Si O O O Si Si O O O Si O Si O O Si O Si O O Si O O O O O Si O O O O O O Si O Si Si O O O Si O O Si O O Hf O O O O O Hf O Hf Hf O O O Hf Hf O Hf Hf O O Hf Hf O O O O O O O O O Hf O O Hf Hf O O O O O O O Hf O O O Hf Hf Hf O Hf Hf O O O Hf O O O Hf O O O Hf O Hf O Hf O Ge Ge Ge O O Ge Ca O Ca O O O Ge O O O O O Ge O O O", "tags": "1110101011001110101010100111111101010000011100000000000110011100111100011122121222121121222221111111221212212122121121211121112222122112211121221111111111111111111111", "positions_angstrom": [[1.852, 6.755, 9.882], [7.905, 8.377, 9.873], [9.662, 2.557, 12.107], [5.884, 2.443, 5.669], [0.476, 1.862, 11.495], [0.564, 1.267, 5.584], [7.184, 1.803, 12.444], [8.22, 1.629, 8.469], [8.66, 5.986, 9.657], [3.148, 5.884, 10.378], [4.979, 0.571, 7.434], [3.121, 4.092, 7.852], [7.101, 9.512, 12.267], [0.552, 9.056, 9.952], [3.745, 10.349, 12.107], [8.508, 2.124, 5.429], [9.541, 8.61, 12.026], [9.2, 8.319, 6.046], [1.69, 8.236, 9.161], [8.0, 7.351, 5.44], [5.43, 0.714, 10.134], [5.835, 0.018, 8.687], [7.996, 8.375, 11.507], [1.862, 1.843, 8.946], [3.276, 1.653, 5.8], [4.403, 7.985, 9.127], [8.279, 1.992, 10.016], [3.376, 4.77, 9.26], [9.807, 5.52, 12.181], [3.147, 9.044, 12.96], [7.622, 4.179, 11.461], [1.738, 8.584, 12.269], [7.012, 6.582, 7.717], [8.532, 5.632, 11.275], [3.934, 6.487, 6.339], [3.135, 8.956, 9.417], [9.583, 1.3, 7.666], [5.411, 6.386, 5.644], [4.66, 1.943, 6.619], [0.157, 7.94, 5.397], [6.974, 6.236, 6.116], [0.504, 0.323, 11.945], [3.023, 1.509, 9.997], [8.197, 2.638, 11.471], [1.915, 0.639, 7.854], [9.534, 1.0, 6.062], [1.792, 3.168, 7.984], [2.84, 7.321, 5.479], [8.152, 7.243, 8.677], [7.395, 0.229, 8.281], [2.162, 9.77, 5.594], [4.149, 7.168, 7.78], [7.429, 4.682, 5.798], [3.195, 5.057, 6.564], [1.643, 8.293, 5.976], [4.29, 2.509, 11.92], [4.445, 6.89, 10.334], [9.048, 9.944, 5.795], [7.467, 2.858, 7.711], [7.589, 6.848, 11.939], [3.087, 4.999, 11.746], [4.141, 1.061, 11.066], [4.41, 3.12, 7.708], [1.981, 0.748, 6.209], [3.006, 3.503, 12.417], [0.542, 1.953, 9.884], [5.652, 8.935, 8.879], [1.674, 2.7, 12.127], [7.337, 3.072, 6.103], [9.196, 7.953, 7.649], [1.437, 8.235, 7.573], [0.447, 9.258, 11.561], [7.256, 6.338, 16.396], [0.313, 6.001, 19.183], [2.375, 0.631, 23.175], [0.623, 7.029, 23.599], [8.87, 0.353, 14.262], [2.379, 9.878, 21.591], [7.544, 8.395, 20.05], [5.876, 9.885, 21.588], [9.374, 0.632, 23.173], [5.876, 7.358, 21.788], [9.382, 7.661, 19.351], [5.875, 0.635, 23.172], [0.66, 8.556, 19.944], [0.312, 4.61, 15.382], [5.875, 2.108, 21.782], [7.588, 1.913, 18.398], [7.626, 8.472, 22.071], [7.626, 4.589, 23.544], [5.875, 5.884, 23.176], [0.627, 3.217, 22.073], [4.127, 4.588, 23.548], [3.794, 1.356, 16.517], [2.382, 4.363, 15.708], [9.36, 9.767, 16.059], [6.006, 7.737, 18.257], [3.949, 6.106, 19.606], [7.881, 3.141, 19.936], [4.474, 4.066, 16.227], [0.626, 4.587, 23.545], [9.376, 7.353, 21.779], [6.307, 2.291, 16.677], [7.629, 7.032, 23.598], [0.684, 3.525, 19.957], [7.626, 3.221, 22.071], [2.376, 7.35, 21.785], [5.957, 4.492, 18.279], [4.124, 8.47, 22.075], [9.444, 4.448, 19.462], [7.626, 9.839, 23.546], [0.624, 9.837, 23.542], [2.544, 4.106, 17.742], [2.376, 2.1, 21.784], [4.181, 8.994, 19.888], [9.324, 8.616, 17.685], [4.123, 7.03, 23.603], [6.426, 4.597, 16.16], [9.377, 2.103, 21.784], [8.106, 5.993, 19.423], [9.024, 1.196, 16.803], [9.576, 3.03, 15.883], [4.125, 3.221, 22.073], [6.116, 9.755, 19.337], [1.236, 2.448, 16.1], [5.915, 6.11, 19.539], [2.375, 5.881, 23.177], [5.875, 4.636, 21.59], [4.125, 1.78, 23.599], [4.127, 9.838, 23.548], [2.348, 9.345, 19.233], [7.624, 1.782, 23.597], [9.373, 9.881, 21.588], [7.853, 0.22, 19.176], [4.48, 3.011, 18.128], [9.376, 4.63, 21.587], [0.625, 1.778, 23.603], [3.793, 3.425, 19.906], [2.254, 4.938, 19.548], [2.387, 8.469, 17.4], [9.375, 5.883, 23.171], [8.907, 3.671, 17.595], [0.626, 8.466, 22.07], [2.378, 4.629, 21.592], [1.772, 8.654, 15.773], [6.498, 7.972, 16.527], [7.356, 0.288, 13.473], [4.125, 7.739, 13.006], [2.132, 0.701, 18.523], [4.381, 6.784, 14.491], [9.67, 6.269, 14.273], [5.864, 0.649, 14.42], [5.956, 3.596, 13.224], [0.193, 8.137, 15.22], [1.002, 10.317, 16.119], [5.572, 5.493, 14.335], [2.003, 1.076, 16.833], [4.994, 7.935, 15.631], [2.786, 6.327, 15.16], [2.834, 9.378, 14.532], [5.568, 1.404, 18.908], [7.677, 8.824, 15.512], [5.486, 0.78, 16.145], [7.898, 3.762, 14.957], [5.906, 9.922, 17.145], [3.214, 3.672, 13.979]]}, "structure_after_r2SCAN": {"cell_angstrom": [10.5, 10.5, 29.0], "elements": "O O O O Si O O Si O Si O Si O O O O O Si Si O O Si Si Si O Si O O O Si O O O Si Si O O O Si O Si O O Si O Si O O Si O O O O O Si O O O O O O Si O Si Si O O O Si O O Si O O Hf O O O O O Hf O Hf Hf O O O Hf Hf O Hf Hf O O Hf Hf O O O O O O O O O Hf O O Hf Hf O O O O O O O Hf O O O Hf Hf Hf O Hf Hf O O O Hf O O O Hf O O O Hf O Hf O Hf O Ge Ge Ge O O Ge Ca O Ca O O O Ge O O O O O Ge O O O", "tags": "1110101011001110101010100111111101010000011100000000000110011100111100011122121222121121222221111111221212212122121121211121112222122112211121221111111111111111111111", "positions_angstrom": [[1.813, 6.827, 9.854], [7.951, 8.405, 9.863], [9.751, 2.71, 12.063], [5.884, 2.443, 5.669], [0.554, 1.948, 11.545], [0.564, 1.267, 5.584], [7.255, 1.888, 12.381], [8.22, 1.629, 8.469], [8.684, 6.004, 9.617], [3.093, 5.938, 10.333], [4.979, 0.571, 7.434], [3.121, 4.092, 7.852], [7.227, 9.594, 12.253], [0.595, 9.187, 9.939], [3.786, 10.609, 11.959], [8.508, 2.124, 5.429], [9.656, 8.66, 12.029], [9.2, 8.319, 6.046], [1.691, 8.308, 9.152], [8.0, 7.351, 5.44], [5.526, 0.824, 10.074], [5.835, 0.018, 8.687], [8.086, 8.442, 11.493], [1.862, 1.843, 8.946], [3.276, 1.653, 5.8], [4.4, 7.998, 9.12], [8.358, 2.038, 9.996], [3.341, 4.8, 9.246], [9.991, 5.635, 12.026], [3.294, 9.301, 12.799], [7.724, 4.269, 11.424], [1.873, 8.716, 12.212], [7.012, 6.582, 7.717], [8.631, 5.68, 11.247], [3.934, 6.487, 6.339], [3.15, 8.996, 9.386], [9.583, 1.3, 7.666], [5.411, 6.386, 5.644], [4.66, 1.943, 6.619], [0.157, 7.94, 5.397], [6.974, 6.236, 6.116], [0.575, 0.409, 11.991], [3.125, 1.653, 9.881], [8.263, 2.726, 11.445], [1.915, 0.639, 7.854], [9.534, 1.0, 6.062], [1.792, 3.168, 7.984], [2.84, 7.321, 5.479], [8.152, 7.243, 8.677], [7.395, 0.229, 8.281], [2.162, 9.77, 5.594], [4.149, 7.168, 7.78], [7.429, 4.682, 5.798], [3.195, 5.057, 6.564], [1.643, 8.293, 5.976], [4.406, 2.722, 11.75], [4.418, 6.898, 10.31], [9.048, 9.944, 5.795], [7.467, 2.858, 7.711], [7.744, 6.918, 11.949], [2.967, 5.103, 11.707], [4.248, 1.273, 10.948], [4.41, 3.12, 7.708], [1.981, 0.748, 6.209], [3.108, 3.614, 12.343], [0.604, 1.963, 9.931], [5.658, 8.942, 8.907], [1.802, 2.715, 12.196], [7.337, 3.072, 6.103], [9.196, 7.953, 7.649], [1.437, 8.235, 7.573], [0.539, 9.368, 11.554], [7.663, 7.01, 15.929], [0.686, 6.657, 18.802], [2.764, 1.338, 22.836], [1.012, 7.737, 23.26], [9.111, 0.704, 13.942], [2.768, 10.585, 21.252], [7.958, 9.116, 19.72], [6.265, 10.592, 21.248], [9.763, 1.34, 22.834], [6.265, 8.065, 21.449], [9.72, 8.316, 19.007], [6.264, 1.342, 22.832], [0.99, 9.224, 19.606], [0.668, 5.189, 15.055], [6.264, 2.815, 21.442], [7.92, 2.596, 18.037], [8.015, 9.179, 21.732], [8.015, 5.297, 23.205], [6.264, 6.592, 22.837], [1.016, 3.925, 21.734], [4.516, 5.296, 23.208], [4.024, 1.977, 16.283], [2.708, 4.845, 15.442], [9.645, 10.408, 15.751], [6.431, 8.269, 17.974], [4.309, 6.758, 19.246], [8.254, 3.803, 19.597], [4.837, 4.674, 15.933], [1.014, 5.295, 23.205], [9.765, 8.06, 21.439], [6.61, 2.818, 16.267], [8.018, 7.739, 23.259], [1.06, 4.207, 19.627], [8.015, 3.929, 21.731], [2.764, 8.058, 21.446], [6.37, 5.1, 17.926], [4.513, 9.177, 21.736], [9.815, 5.108, 19.127], [8.015, 10.547, 23.207], [1.013, 10.544, 23.202], [2.893, 4.687, 17.455], [2.765, 2.808, 21.444], [4.569, 9.636, 19.573], [9.444, 9.19, 17.309], [4.512, 7.738, 23.264], [6.813, 5.26, 15.789], [9.766, 2.811, 21.444], [8.475, 6.653, 19.139], [9.354, 1.831, 16.441], [9.92, 3.663, 15.569], [4.514, 3.928, 21.734], [6.491, 10.383, 19.035], [1.497, 3.025, 15.879], [6.271, 6.652, 19.251], [2.764, 6.588, 22.837], [6.264, 5.343, 21.25], [4.514, 2.488, 23.26], [4.516, 10.546, 23.209], [2.711, 9.986, 18.997], [8.013, 2.489, 23.257], [9.762, 10.588, 21.249], [8.201, 0.896, 18.755], [4.833, 3.678, 17.814], [9.765, 5.337, 21.248], [1.014, 2.486, 23.263], [4.202, 4.121, 19.592], [2.599, 5.622, 19.212], [2.652, 9.051, 17.183], [9.764, 6.591, 22.831], [9.266, 4.33, 17.271], [1.015, 9.174, 21.731], [2.767, 5.337, 21.252], [1.976, 9.225, 15.598], [6.76, 8.545, 16.231], [7.471, 0.353, 13.502], [4.402, 8.126, 12.748], [2.394, 1.313, 18.296], [4.71, 7.143, 14.185], [9.984, 6.781, 13.934], [5.952, 1.033, 14.267], [5.966, 3.523, 13.4], [0.422, 8.713, 15.002], [1.277, 10.916, 15.858], [5.896, 5.866, 13.969], [2.259, 1.672, 16.617], [5.244, 8.26, 15.406], [3.101, 6.688, 14.755], [3.083, 9.742, 14.343], [5.908, 2.047, 18.534], [7.767, 9.59, 15.15], [5.679, 1.313, 15.986], [8.234, 4.34, 14.68], [6.03, 10.411, 16.928], [3.521, 3.812, 13.862]]}, "run_times": ["melt and quench of 2 cells with the learned potential PET-MAD, 64 runs (166 atoms): 2,285 to 4,811 s each on 4 vCPUs (AMD EPYC, Intel Xeon).", "r²SCAN relaxation, 128 runs (166 atoms): 95 to 694 s each on 16 vCPUs (AMD EPYC, Intel Xeon).", "HSE06 single point, 4 runs (166 atoms): 393 to 558 s each on 16 vCPUs (AMD EPYC)."]}